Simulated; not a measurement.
{"formula": "CaV2Ga4", "space_group": "I4/mmm", "property": "magnetocrystalline anisotropy and orbital moments", "method": {"name": "r²SCAN with spin–orbit coupling, in the projected form, by second variation, summed by tetrahedra", "program": "dft", "known_error": "On 20 ferromagnetic metals in our tests, given their measured structures and orders, it had the measured easy direction for 16 and the anisotropy constant within a factor of two for 10, but another order can reverse its sign. r²SCAN has no unique form for spins that can tilt. On 60 random magnets with small cells, in the DFT code but with smearing, older PAW data and coarser k-meshes, the spin–orbit part in its multicollinear form, which we trust less, differed from the projected form's by a median of 21%, and had the other sign for 6. In the projected form, second variation came within 10% of self-consistent runs for 56 of the 58 of those that had both."}, "notes": ["The anisotropy is for 0 K, and includes the dipolar energy. We haven't tested the orbital moments against measurements.", "The remaining notes are on the crystal's structure and ground state.", "r²SCAN can give a metal moments that are too large, or that the real one lacks, and can choose the wrong order."], "structure": {"cell": {"a": 6.657, "c": 5.314}, "sites": [["Ca", "2a", 0, 0, 0], ["V", "4d", 0, 0.5, 0.25], ["Ga", "8h", 0.303, 0.303, 0]], "relaxed_in": "r²SCAN", "starting_structure": "a calculated one, made by putting other elements into a structure from the Materials Project or the Crystallography Open Database and relaxing it with the learned potential PET-OMat"}, "values": {"anisotropy_constant_MJ_per_m3": -0.15, "anisotropy_energy_meV_per_magnetic_atom": -0.055, "easy_plane_at_right_angles_to": "c", "direction_is_clear_of_the_k_point_error": true, "orbital_moments_μB": {"spins along c": {"V": -0.027}, "spins along a": {"V": -0.022}}}, "ground_state": {"method": "r²SCAN", "program": "dft", "energy_above_hull_meV_per_atom": 0, "magnetic_order": "antiferromagnetic"}, "notes_on_the_results": {"notes": ["In the calculated order, spins are opposed in all of the V–V pairs at 2.66 Å. The real crystal's pattern can be another.", "Spin–orbit coupling is added to the collinear state by second variation. In r²SCAN the spin moments within atomic spheres are V ±2.00 μB.", "The spins lie in the plane at right angles to c. Along c they cost 0.055 meV per magnetic atom more, so K = −0.150 MJ/m³, to within about 0.002 from the k-points and how they are summed.", "In meV per magnetic atom, the energy along a less that along c is made of −0.011 from spin–orbit coupling in second variation with smearing, +0.000 from removing the smearing and −0.045 from the dipolar fields between the atoms (without a sample's shape). Half the change in each element's spin–orbit energy is Ca −0.002, V −0.004, Ga −0.005. That splits what two elements cause together equally between them, and would add up to the first part if second order were exact.", "Orbital moments are means over a site's atoms, projected on orthogonalised (Löwdin) atomic orbitals, in second variation, and positive where parallel to the atom's spin.", "The dipolar part is summed over the spin density of the run without spin–orbit coupling. It leaves out each atom's field on itself, taking an atom to be all the points that lie nearest to it. With touching spheres as the atoms, it would be −0.049 meV per magnetic atom, in place of −0.045.", "In its projected form, r²SCAN sees the spin density only along the direction that is being tested, so a tilt of the spins away from that direction has no exchange field.", "The finest k-mesh has 1,792 points. The directions' energies are summed on it by tetrahedra, which have no smearing but converge more slowly with the k-mesh. The density, the spin and orbital moments and the elements' shares have a Gaussian smearing of 0.1 eV. The PAW data and the cutoff, of 429 eV, are the defaults of the DFT code."]}, "run_times": {"this_property": ["r²SCAN single point (14 atoms, 224 k-points, spin-polarised): 17 s on 4 vCPUs (Intel Xeon).", "NumPy and SciPy, dipolar sum over the spin density: 5 s on 4 vCPUs (Intel Xeon).", "r²SCAN single point with force-theorem magnetic anisotropy, continued from the converged state (14 atoms, 224 k-points, 1,792-point k-mesh for the non-self-consistent bands, spin-polarised): 5.3 min on 4 vCPUs (Intel Xeon).", "Together these used 23 vCPU-minutes."]}}